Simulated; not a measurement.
{"formula": "Sr2MgMoO6", "space_group": "I4/m", "property": "point defect", "of": {"defect": "O vacancy", "site": ["O", "4e", 0, 0, 0.259]}, "method": {"name": "r²SCAN supercell at one k-point, searched from several starting structures in PBEsol, corrected for its size, and set against HSE06's band edges", "program": "VASP 6.6.1, with our DFT code for the band edges and the permittivity, and pydefect 0.10.1 for the correction", "known_error": "Seven anion vacancies' levels were 0.6 eV from measured ones on average; formation energies were 0.5 eV off for Schottky and Frenkel pairs, nearly all in halides, and a like calculation of neutral oxygen vacancies was 0.8 eV off."}, "notes": ["In such a compound of Mo, HSE06's gap may be too wide as well as too narrow, and the levels' depths err with it. The edges' error also passes into the formation energies of charged states, and of those with a shallow or localised carrier.", "The remaining notes are on the crystal's structure and ground state.", "A measured crystal that otherwise matches it is reported with a distortion to a lower symmetry, which the calculated one lacks.", "The gap in r²SCAN is typically 20 to 30% too narrow, by our tests."], "caution": "Some of these results are doubtful; see the notes after them.", "values": {"host_band_gap_eV": 3.54, "stable_charges": [2, 1, 0], "further_charges_may_be_stable": true, "transition_levels": [{"charges": "+2/+1", "above_valence_band_eV": 2.61, "below_conduction_band_eV": 0.93, "kind": "electron localised at the defect"}, {"charges": "+1/0", "above_valence_band_eV": null, "below_conduction_band_eV": null}], "formation_energy_with_fermi_level_at_valence_band_top_eV": {"+2": -5.05, "+1": -2.44, "0": null}, "formation_energy_with_fermi_level_in_mid_gap_eV": -1.51, "growth_for_these_energies": {"favours_the_defect": "most", "chemical_potentials_from_elements_at_0_K_eV": {"O": -3.71}, "in_equilibrium_with": ["elemental Mo", "solid MgO from the Materials Project", "solid SrO from the Materials Project"]}, "opposite_growth": {"chemical_potentials_from_elements_at_0_K_eV": {"O": -1.1}, "in_equilibrium_with": ["O₂ gas at 1000 K and 1 bar"], "adds_to_formation_energy_eV": 2.61}, "unpaired_electrons": {"+2": 0, "+1": 1}, "capture_of_a_carrier": {"charge_before": 1, "captures": "hole", "zero_phonon_line_eV": 2.61, "relaxation_energy_eV": 0.87, "mean_phonon_energy_meV": 79, "huang_rhys_factor": 10.9, "classical_barrier_to_nonradiative_capture_eV": 0.88, "emission_peak_if_radiative_eV": 1.75, "emission_width_at_300_K_eV": 0.65}}, "structure": {"cell": {"a": 5.559, "c": 7.96}, "sites": [["Sr", "4d", 0, 0.5, 0.25], ["Mg", "2a", 0, 0, 0], ["Mo", "2b", 0, 0, 0.5], ["O", "4e", 0, 0, 0.259], ["O", "8h", 0.2239, 0.2946, 0]], "relaxed_in": "r²SCAN", "starting_structure": "a calculated one from the Materials Project"}, "ground_state": {"method": "r²SCAN", "program": "our DFT code", "energy_above_hull_meV_per_atom": 0, "magnetic_order": "none"}, "notes_on_the_results": {"notes": ["Charges from +2 to 0 were calculated, in a supercell of 60 atoms whose images lie 9.6 Å apart. There, at one mean-value k-point, away from Γ, VASP relaxed seven defect structures with PBEsol, and then, with r²SCAN, the best at each charge that the defect held. A relaxation stops, often at its first step in the second functional, once it is predicted to gain under 4 meV more in the first or 8 meV in the second, and that gain is counted. One that runs out of steps may have up to 50 meV left. The size correction (after Kumagai and Oba) uses a static permittivity of 21 to 25 by axis. Of two sites it is on the one that is lowest at a charge of +2, by 0.04 eV in PBEsol. Its other charges were started only there, and on another site its levels may differ.", "Aligned by the mean electrostatic potential, HSE06's valence-band top lies 0.73 eV below r²SCAN's, and its conduction-band bottom 0.24 eV above r²SCAN's, whose gap is 2.57 eV with the supercell's settings. Unless it is said below, a deep level stays put while those edges move, so its depth changes by that edge's shift.", "At the level (+2/+1) the electron is localised on a single Mo (one with 5 O neighbours). Its energy is taken from the orbital that it fills, in the distorted cell with that orbital empty, since r²SCAN would spread it out, and moves with the conduction-band bottom from r²SCAN to HSE06. The level (+1/0) isn't given: a further electron may well be held like the one before it, but this method can't show how deeply. It isn't known whether the defect can turn negative.", "At a charge of +2, its nearest Mo (at first 1.92 Å away) moves about 0.15 Å outwards, and its nearest Mg (at first 2.06 Å away) moves about 0.15 Å outwards. At a charge of +1 the defect has the localised electron. 70% of its orbital is on one Mo, with 18% in all on three O nearby. The Mo's 5 bonds to O, of 1.77 to 1.88 Å, lengthen by between 0.00 and 0.07 Å.", "At a charge of +1 the defect can capture a hole from the valence-band top, which frees 2.61 eV. The atoms then move, by 1.7 amu^½ Å in mass-weighted distance, and give 0.87 eV to phonons, so the emission peaks at 1.75 eV. Of that relaxation, 0.37 eV is the correction for the cell's size, mostly for the ions' polarisation beyond it. The motion and its forces are only those within the cell. By the forces that set off that motion, the phonons' mean energy is 79 meV, and so the Huang–Rhys factor is 11. That makes the band 0.62 eV wide at half its height in the cold, and 0.65 eV at 300 K. The two states' parabolas cross 0.88 eV up, which is the classical barrier to capture without light. Any error in HSE06's gap passes into these energies. Stiff modes rule the phonons' mean energy, so the Huang–Rhys factor is a lower bound. The hole is taken from its band's edge, though by this method it first traps itself in this crystal, by 0.55 eV, which would lower the zero-phonon line by as much. In our tests in GaN, this method's emission peaks were 0.15 to 0.9 eV too low.", "By this method an electron also traps itself in the perfect crystal, by 0.33 eV, so no more than the rest of its depth binds it to the defect.", "These numbers aren't settled, and are only for information. With the Fermi level at the valence-band top, the formation energy came out at 1.08 eV or less at a charge of 0. A bound isn't a run's energy, but that of the next charge with a weakly bound carrier added.", "O₂ is taken as no richer than at 1000 K and 1 bar, and all else is at 0 K. With the Fermi level less than 2.52 eV above the valence-band top its energy is below zero, so it would form until it had pushed the Fermi level back."]}, "run_times": {"this_property": ["Our DFT code, r²SCAN single point (10 atoms, 4×4×4 k-mesh): 7 s on 4 vCPUs (AMD EPYC).", "Our DFT code, HSE06 single point with band energies (10 atoms, 4×4×4 k-mesh, bands at 3 k-points): 27 s on 16 vCPUs (AMD EPYC).", "Our DFT code, r²SCAN single point with band energies (10 atoms, 6×6×6 k-mesh, bands at 4 k-points): 8 s on 4 vCPUs (AMD EPYC).", "Our DFT code, r²SCAN DFPT Γ-point phonons, permittivity and Born charges with their ground state (10 atoms, 5×5×5 k-mesh, further k-points of its own for the field's response): 13 s on 16 vCPUs (AMD EPYC).", "pydefect, finite-size charge corrections, 8 runs: 2 to 3 s each on 4 vCPUs (Intel Xeon), summing to 17 s.", "Its runs, timed or not, include those on the perfect crystal, and any on an element, but not those behind its hull of competing phases."]}}